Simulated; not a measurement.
{"what": "The least recoil energy that knocks N off a surface, as in sputtering and in the ion step of plasma atomic layer etching", "surface": "bare cubic TaN(100), then modified (added O: 4 in the cell, or 5.2 per nm²)", "kick": "It's given to the N atom, along the outward normal.", "series": "Other records change the material, its ending, the modifier, its coverage, the kicked atoms or the angle.", "method": "Born–Oppenheimer molecular dynamics in plane-wave PAW DFT, with r²SCAN in VASP, a cutoff of 400 eV and no dipole correction. It has a shifted 2×2 mesh, Gaussian smearing of 0.2 eV, whose free energy it follows, and the PAW files N, O and Ta_pv.", "search": "The kicked atoms are given one common velocity, and the rest start still, at 0 K. Velocity Verlet moves them on VASP's forces, with no thermostat and a time step that keeps each move under about 0.1 Å. As bonds stretch, the electrons are solved again from spin-polarised starts, and a lower state is taken. A trial near the threshold then goes back to about where that state became the lower. The energy that it still gains is added to the outward motion of the kicked atoms and their ligands. A trial ends once the leading atom has turned back, or has come clear, with whatever it carries, by 2.5 Å more than the covalent radii's sum and at least 4 Å, or by 0.8 Å less once it's over the whole slab and pulled by under 0.2 eV/Å. One that does neither in 1.6 ps or 700 steps, or that nears the slab's next image, counts as not leaving. One that is clear counts as leaving if it has energy to spare. That is its kinetic energy along the normal, less the binding that remains and the numerical drift of the total energy, of which a hot molecule, or one with atoms that weren't kicked, is charged only its rise's share. The binding comes from the slab and the fragment calculated apart, each neutral and as it stands. Kicks are tried until one that takes it off and one that doesn't lie within 6%. That assumes that a stronger kick never does less, which can fail where the atom runs into others or can take them with it. Where that seemed likely, a weaker kick was tried too.", "limits": "This is one site and one direction, and counts only the first flight. What leaves is taken to be neutral, and the electrons stay in their lowest state that was found. Their total spin is free to change, which a real flight may be too quick for, and would then cost more. There are no vibrations, which would spread the threshold, and no spin–orbit coupling, which would lower it for a heavy open-shell atom. It isn't the ion energy at which sputtering begins, since an ion passes on only part of its energy, and that has to be turned outwards.", "check_against_measurements": "Three thresholds in r²SCAN were checked against electron-beam damage. A threshold's largest part is the energy to free an atom, which was checked by 24 elements' cohesive energies, without zero-point or spin–orbit terms. In r²SCAN those are a mean of 0.36 eV (6%) off, and the differences between elements 0.51 eV (25%), of which 94% have the right sign. The three thresholds meet the marks that were set beforehand, and those differences miss theirs, of 20%. Neither check has a surface of this sort, so it's unchecked.", "slab": "Ta₃₂N₃₂O₄, over 77 Å². The slab was cut from the bulk crystal, with 4 atomic layers. The lowest 2 are held at the bulk's places. The modified layer is the lowest, in r²SCAN+rVV10 in our DFT code, of those that learned potentials proposed after 6,257 trial structures. A plasma leaves a layer that is less ordered, and often thicker. A search found a rearranged form of the unmodified surface that r²SCAN+rVV10 puts 0.93 eV a cell lower, which wasn't used. Its lattice is r²SCAN+rVV10's, from our DFT code. Its free atoms were relaxed in r²SCAN in VASP, to a largest force of 0.04 eV/Å.", "threshold_in_r²SCAN": {"eV": 9.88, "between_eV": [9.851, 10.39], "found": "where the spare energy vanishes, by interpolation", "the_N_leaves_just_above_it_as": "N", "ratio_to_the_frozen_removal_energy": 1.23, "note": "After a kick of 9.851 eV, N comes clear, but too slowly along the normal to get away. It then still has 0.8 eV of sideways motion, and wasn't followed further, so it might bounce off, and a kick under this threshold remove it in the end."}, "doubts": ["Some of these results are doubtful; see the notes after them."], "the_kicked_atoms": {"about": "In r²SCAN, before the kick. Bonds are judged by distance, up to 1.25 times the covalent radii's sum, but none is counted between a compound's cations, and only one for an H on a non-metal. Bader's charges scatter by about 0.1 e between like atoms.", "kicked_mass_Da": 14.0, "depth_of_the_N_under_the_highest_atom_Å": 0.81, "bonds_to_the_rest_Å": {"N–Ta": [1.97, 2.04, 2.05]}, "Bader_charges_e": {"the_kicked_N": -1.5, "mean_of_the_atoms_that_hold_it": {"Ta": 1.84}}, "the_slab's_moment_μB": 2.78}, "frozen_removal_energy": {"about": "The energy to take the kicked atoms far away with every atom frozen, theirs and the slab's, as single points on the r²SCAN structure. The slab and the free atoms are each neutral, and each the lowest that a few starting spins led to. The other methods start from r²SCAN's electronic states, and only rVV10 has long-range dispersion. Nothing relaxes, so it's more than a desorption energy.", "eV": {"r²SCAN": 8.06, "r²SCAN+rVV10": 8.18, "PBEsol": 8.73, "RPBE": 7.74}, "the_methods": "agree that it costs energy", "spread_eV": 0.99, "spread_%_of_r²SCAN's": 12.3, "moments_in_r²SCAN_μB": {"free N": 3, "the slab that is left": 2.87}, "note": "The slab that is left has 0.1 μB in PBEsol and 1.4 μB in RPBE."}, "trials_in_r²SCAN": [{"kick_eV": 9.851, "outcome": "N comes clear, but would fall back", "after_fs": 136, "steps_calculated": 71, "highest_rise_Å": 3.66, "kinetic_energy_along_the_normal_eV": 0.01, "spare_eV": -0.05, "drift_of_the_total_energy_%_of_the_kick": -0.6}, {"kick_eV": 10.39, "outcome": "N leaves", "after_fs": 79, "steps_calculated": 55, "highest_rise_Å": 4.23, "kinetic_energy_along_the_normal_eV": 0.73, "binding_that_remains_eV": 0.03, "spare_eV": 0.76, "drift_of_the_total_energy_%_of_the_kick": -0.6}, {"kick_eV": 11.58, "outcome": "N leaves", "after_fs": 55, "steps_calculated": 48, "highest_rise_Å": 4.08, "kinetic_energy_along_the_normal_eV": 2.33, "binding_that_remains_eV": 0.07, "spare_eV": 2.4, "drift_of_the_total_energy_%_of_the_kick": -1.2}], "the_slowest_flight_that_left": {"about": "In r²SCAN, after the kick of 10.39 eV. The rise, the kinetic energy and the pull are along the normal, for the centre of mass of the kicked atoms with any ligands that hung on them, less any that have broken away. Their moment is that within the PAW spheres, which hold only part of it.", "columns": ["fs", "rise_Å", "kinetic_energy_eV", "the_cell's_potential_energy_eV", "pull_back_eV_per_Å", "moment_μB"], "rows": [[4.62, 0.54, 8.8, 1.53, 4.93, 0.0], [9.91, 1.07, 5.86, 4.37, 5.74, 0.01], [15.34, 1.5, 3.86, 6.09, 2.99, 1.0], [23.05, 2.01, 2.63, 6.93, 2.03, 1.32], [33.39, 2.57, 1.67, 7.5, 1.43, 1.56], [43.34, 3.0, 1.17, 7.96, 0.88, 1.7], [57.82, 3.54, 0.86, 8.3, 0.34, 1.82], [73.14, 4.04, 0.75, 8.42, 0.13, 1.89]], "hardest_pull_eV_per_Å": 5.77, "at_a_rise_of_Å": 0.98, "as_N_comes_clear": {"angle_from_the_normal_deg": 46, "kinetic_energy_of_its_sideways_motion_eV": 0.79, "kinetic_energy_of_the_slab_eV": 0.36, "largest_move_of_an_atom_of_the_slab_Å": 0.28}}, "least_energy_of_a_particle_that_could_give_the_kick": {"about": "By the kinematics of one elastic head-on collision, from the r²SCAN threshold. They hold only for one direct hit from behind the atom, as by an electron that has crossed a thin foil, and aren't thresholds for a plasma's ions.", "an_ion_eV": {"He": 14.3, "Ne": 10.2, "Ar": 12.9, "Kr": 20.1, "Xe": 28.4}, "an_electron_keV": 59.6}, "tests_of_the_method": {"The frozen removal energy in r²SCAN on a shifted 4×4 mesh": {"eV": 8.12, "difference_eV": 0.06, "difference_%": 0.8}}, "structure": {"about": "In Å, with atoms counted from 0.", "cell": [[8.774, 0.0, 0.0], [0.0, 8.774, 0.0], [0.0, 0.0, 22.7]], "symbols": ["Ta", "Ta", "Ta", "Ta", "Ta", "Ta", "Ta", "Ta", "N", "N", "N", "N", "N", "N", "N", "N", "Ta", "Ta", "Ta", "Ta", "Ta", "Ta", "Ta", "Ta", "N", "N", "N", "N", "N", "N", "N", "N", "Ta", "Ta", "Ta", "Ta", "Ta", "Ta", "Ta", "Ta", "N", "N", "N", "N", "N", "N", "N", "N", "Ta", "Ta", "Ta", "Ta", "Ta", "Ta", "Ta", "Ta", "N", "N", "N", "N", "N", "N", "N", "N", "O", "O", "O", "O"], "positions": [[2.194, 4.387, 2.0], [4.387, 6.581, 2.0], [2.194, 0.0, 2.0], [4.387, 2.194, 2.0], [6.581, 4.387, 2.0], [0.0, 6.581, 2.0], [6.581, 0.0, 2.0], [0.0, 2.194, 2.0], [4.387, 4.387, 2.0], [6.581, 6.581, 2.0], [4.387, 0.0, 2.0], [6.581, 2.194, 2.0], [0.0, 4.387, 2.0], [2.194, 6.581, 2.0], [0.0, 0.0, 2.0], [2.194, 2.194, 2.0], [4.387, 4.387, 4.194], [6.581, 6.581, 4.194], [4.387, 0.0, 4.194], [6.581, 2.194, 4.194], [0.0, 4.387, 4.194], [2.194, 6.581, 4.194], [0.0, 0.0, 4.194], [2.194, 2.194, 4.194], [6.581, 4.387, 4.194], [0.0, 6.581, 4.194], [6.581, 0.0, 4.194], [0.0, 2.194, 4.194], [2.194, 4.387, 4.194], [4.387, 6.581, 4.194], [2.194, 0.0, 4.194], [4.387, 2.194, 4.194], [6.63, 4.342, 6.473], [-0.102, 6.769, 6.462], [6.686, -0.15, 6.545], [-0.065, 2.263, 6.453], [2.347, 4.286, 6.545], [4.455, 6.517, 6.693], [2.142, 0.054, 6.418], [4.203, 2.3, 6.461], [0.144, 4.534, 6.344], [2.216, 6.585, 6.428], [0.035, 0.131, 6.487], [2.067, 2.162, 6.487], [4.501, 4.427, 6.329], [6.545, 6.471, 6.328], [4.386, -0.018, 6.428], [6.438, 2.054, 6.344], [-0.154, 4.425, 8.358], [2.465, 6.482, 8.594], [-1.177, -1.199, 9.43], [1.107, 1.091, 9.588], [3.398, 3.376, 9.43], [5.232, 5.74, 9.879], [4.491, -0.266, 8.594], [6.548, 2.353, 8.357], [1.925, 4.426, 8.67], [3.841, 7.132, 9.96], [2.249, -0.051, 8.522], [4.466, 1.989, 8.564], [6.529, 4.445, 8.715], [0.21, 6.507, 8.564], [6.547, 0.274, 8.671], [-0.105, 2.303, 8.672], [4.462, 4.207, 10.766], [2.241, 2.261, 10.54], [6.765, 6.513, 10.766], [-0.062, 8.732, 10.539]], "held_atoms": [0, 1, 2, 3, 4, 5, 6, 7, 8, 9, 10, 11, 12, 13, 14, 15, 16, 17, 18, 19, 20, 21, 22, 23, 24, 25, 26, 27, 28, 29, 30, 31], "kicked_atoms": [57], "direction_of_the_kick": [0, 0, 1], "moves_of_over_0.2_Å_by_the_end_of_the_trial_at_10.39_eV": {"Ta 53": [-0.15, 0.15, 0.18], "N 57": [1.43, -1.43, 4.23]}}, "notes_on_the_results": {"doubts": ["r²SCAN gives this metal's slab magnetic moments, which the real one probably lacks."]}, "run_times": ["r²SCAN relaxation in VASP (68 atoms): 1,123 s on 32 vCPUs (AMD EPYC).", "single point in VASP (r²SCAN), 7 runs (67 to 68 atoms): 567 to 3,858 s each on 32 vCPUs (AMD EPYC, Intel Xeon).", "single points of a free atom or molecule in VASP, in several spin states (r²SCAN) (1 atoms): 18 s on 16 vCPUs (AMD EPYC).", "a leg of a r²SCAN trajectory in VASP, 14 runs (68 atoms): 3,411 to 9,614 s each on 32 vCPUs (AMD EPYC, Intel Xeon).", "single points in VASP (r²SCAN, r²SCAN+rVV10, PBEsol, RPBE), 2 runs (67 to 68 atoms): 1,120 to 1,355 s each on 32 vCPUs (AMD EPYC).", "single points of a free atom or molecule in VASP, in several spin states (r²SCAN, r²SCAN+rVV10, PBEsol, RPBE) (1 atoms): 28 s on 16 vCPUs (AMD EPYC).", "r²SCAN single point in VASP, with Bader's charges by critic2 (68 atoms): 371 s on 32 vCPUs (AMD EPYC)."]}